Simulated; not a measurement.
{"material": "amorphous Nb₀.₉Mg₀.₁O₂.₃₅ on GaN", "family": "amorphous insulators on GaN and silicon carbide", "design": {"channel": "GaN", "host": "Nb", "guest": "Mg", "share": 0.1, "nitrogen": 0}, "what": "one periodic stack of amorphous Nb₀.₉Mg₀.₁O₂.₃₅ and GaN(0001), with two interfaces", "formula": "Ga120Mg3Nb28H18N120O82", "method": "Quenched from the melt with the learned potential PET-MAD, and partly relaxed in r²SCAN with the channel's inner planes held. The barriers use this stack's line-up, HSE06 edges for the channel, and dielectric-dependent PBE0 edges for the vibrating glass. The channel is two mirrored halves, whose backs are capped with hydrogen and face each other across a gap.", "check_against_measurements": {"summary": "Barriers for holes were compared with 18 photoemission values from three groups, mostly of simple oxides on GaN. A change of insulator within one group's values was 0.63 eV off, against 1.03 eV for predicting no change, but among the metal oxides alone it was hardly better than predicting no change. Barriers for electrons failed the same check (1.6 eV off, no better than no change), and oxynitrides, the interface's own dipole and the other properties are unchecked.", "properties": {"barrier for holes": {"bar": "missed, with an error in a change of 0.63 eV, where 0.5 was allowed and predicting no change gives 1.03", "least_change_taken_as_resolved": "0.65 eV"}}, "failed": {"barrier for electrons": "an error in a change of 1.63 eV, against a bar of 0.50 and 1.60 for predicting no change"}}, "known_limit": "Against 12 measured cases on GaN and SiC, ten of this method's conduction edges were within about 0.8 eV, as often high as low. MgO's was about 3 eV too low, and that of an oxide of Al and Ti 1.5 eV too high. So a change in the barrier for electrons between insulators was no better than predicting none.", "caveats": ["By our own rule, a cell is partly crystallised if its cations' strongest Bragg peak is over half a perfect crystal's. Glassy ones have 0.15 to 0.4 of it, and some lie between.", "The hybrid's gaps of these glasses can miss those of real films by about 2 eV either way. Silica's is 9.9 eV against a measured 8.9 (Afanas'ev and Stesmans, 2000), and MgO's barriers on GaN are 2.3 eV for holes and 0.1 for electrons, against a measured 1.2 and 2.8 (Supardan and colleagues, 2019)."], "quench_ps": 13.8, "partly_crystallised": false, "strongest_bragg_peak_of_the_cations": 0.354, "barriers_ev": {"electrons": 1.273, "holes": 1.035}, "r2scan_gap_at_one_k_point_ev": 2.267, "largest_force_left_ev_angstrom": 0.109, "structure_from_learned_potential": {"lattice_angstrom": [[9.567, 5.524, 0.0], [-9.567, 5.524, 0.0], [0.0, 0.0, 53.95]], "sites_fractional": [["Ga", 0.9974, 0.4996, 0.5215], ["Ga", 0.1685, 0.8372, 0.5218], ["Ga", 0.0004, 0.0001, 0.5182], ["Ga", 0.1638, 0.3322, 0.5181], ["Ga", 0.3339, 0.6617, 0.5192], ["Ga", 0.3361, 0.1701, 0.5202], ["Ga", 0.5027, 0.5006, 0.5184], ["Ga", 0.6687, 0.8352, 0.5196], ["Ga", 0.4996, 0.0009, 0.5201], ["Ga", 0.6681, 0.3334, 0.5188], ["Ga", 0.833, 0.6653, 0.5205], ["Ga", 0.8324, 0.1665, 0.5185], ["N", 0.167, 0.6669, 0.5099], ["N", 0.3341, 0.002, 0.5085], ["N", 0.1682, 0.1668, 0.508], ["N", 0.3335, 0.4962, 0.5072], ["N", 0.499, 0.833, 0.5089], ["N", 0.5024, 0.3336, 0.5073], ["N", 0.669, 0.6693, 0.5078], ["N", 0.8339, 0.001, 0.5071], ["N", 0.665, 0.1649, 0.5075], ["N", 0.8343, 0.5008, 0.5081], ["N", 0.0005, 0.832, 0.5083], ["N", 0.9974, 0.3355, 0.5074], ["Ga", 0.1661, 0.6667, 0.4727], ["Ga", 0.3332, 0.0002, 0.4723], ["Ga", 0.1673, 0.1666, 0.4717], ["Ga", 0.3335, 0.4994, 0.4714], ["Ga", 0.5002, 0.8336, 0.4721], ["Ga", 0.5003, 0.3331, 0.4716], ["Ga", 0.6677, 0.6673, 0.4718], ["Ga", 0.8333, 0.0001, 0.4714], ["Ga", 0.6663, 0.1663, 0.4716], ["Ga", 0.8338, 0.5004, 0.472], ["Ga", 0.0001, 0.8326, 0.4722], ["Ga", 0.9992, 0.3341, 0.4717], ["N", 0.0, 0.5, 0.4601], ["N", 0.1667, 0.8333, 0.4601], ["N", 0.0, 0.0, 0.4601], ["N", 0.1667, 0.3333, 0.4601], ["N", 0.3333, 0.6667, 0.4601], ["N", 0.3333, 0.1667, 0.4601], ["N", 0.5, 0.5, 0.4601], ["N", 0.6667, 0.8333, 0.4601], ["N", 0.5, 0.0, 0.4601], ["N", 0.6667, 0.3333, 0.4601], ["N", 0.8333, 0.6667, 0.4601], ["N", 0.8333, 0.1667, 0.4601], ["Ga", 0.0, 0.5, 0.4238], ["Ga", 0.1667, 0.8333, 0.4238], ["Ga", 0.0, 0.0, 0.4238], ["Ga", 0.1667, 0.3333, 0.4238], ["Ga", 0.3333, 0.6667, 0.4238], ["Ga", 0.3333, 0.1667, 0.4238], ["Ga", 0.5, 0.5, 0.4238], ["Ga", 0.6667, 0.8333, 0.4238], ["Ga", 0.5, 0.0, 0.4238], ["Ga", 0.6667, 0.3333, 0.4238], ["Ga", 0.8333, 0.6667, 0.4238], ["Ga", 0.8333, 0.1667, 0.4238], ["N", 0.1667, 0.6667, 0.4119], ["N", 0.3333, 1.0, 0.4119], ["N", 0.1667, 0.1667, 0.4119], ["N", 0.3333, 0.5, 0.4119], ["N", 0.5, 0.8333, 0.4119], ["N", 0.5, 0.3333, 0.4119], ["N", 0.6667, 0.6667, 0.4119], ["N", 0.8333, 1.0, 0.4119], ["N", 0.6667, 0.1667, 0.4119], ["N", 0.8333, 0.5, 0.4119], ["N", 0.0, 0.8333, 0.4119], ["N", 1.0, 0.3333, 0.4119], ["Ga", 0.1667, 0.6667, 0.3756], ["Ga", 0.3333, 1.0, 0.3756], ["Ga", 0.1667, 0.1667, 0.3756], ["Ga", 0.3333, 0.5, 0.3756], ["Ga", 0.5, 0.8333, 0.3756], ["Ga", 0.5, 0.3333, 0.3756], ["Ga", 0.6667, 0.6667, 0.3756], ["Ga", 0.8333, 1.0, 0.3756], ["Ga", 0.6667, 0.1667, 0.3756], ["Ga", 0.8333, 0.5, 0.3756], ["Ga", 0.0, 0.8333, 0.3756], ["Ga", 1.0, 0.3333, 0.3756], ["N", 0.0, 0.5, 0.3638], ["N", 0.1667, 0.8333, 0.3638], ["N", 0.0, 0.0, 0.3638], ["N", 0.1667, 0.3333, 0.3638], ["N", 0.3333, 0.6667, 0.3638], ["N", 0.3333, 0.1667, 0.3638], ["N", 0.5, 0.5, 0.3638], ["N", 0.6667, 0.8333, 0.3638], ["N", 0.5, 0.0, 0.3638], ["N", 0.6667, 0.3333, 0.3638], ["N", 0.8333, 0.6667, 0.3638], ["N", 0.8333, 0.1667, 0.3638], ["Ga", 0.0, 0.5, 0.3275], ["Ga", 0.1667, 0.8333, 0.3275], ["Ga", 0.0, 0.0, 0.3275], ["Ga", 0.1667, 0.3333, 0.3275], ["Ga", 0.3333, 0.6667, 0.3275], ["Ga", 0.3333, 0.1667, 0.3275], ["Ga", 0.5, 0.5, 0.3275], ["Ga", 0.6667, 0.8333, 0.3275], ["Ga", 0.5, 0.0, 0.3275], ["Ga", 0.6667, 0.3333, 0.3275], ["Ga", 0.8333, 0.6667, 0.3275], ["Ga", 0.8333, 0.1667, 0.3275], ["N", 0.1667, 0.6667, 0.3156], ["N", 0.3333, 1.0, 0.3156], ["N", 0.1667, 0.1667, 0.3156], ["N", 0.3333, 0.5, 0.3156], ["N", 0.5, 0.8333, 0.3156], ["N", 0.5, 0.3333, 0.3156], ["N", 0.6667, 0.6667, 0.3156], ["N", 0.8333, 1.0, 0.3156], ["N", 0.6667, 0.1667, 0.3156], ["N", 0.8333, 0.5, 0.3156], ["N", 0.0, 0.8333, 0.3156], ["N", 1.0, 0.3333, 0.3156], ["H", 0.3333, 1.0, 0.2967], ["H", 0.1667, 0.1667, 0.2967], ["H", 0.3333, 0.5, 0.2967], ["H", 0.5, 0.8333, 0.2967], ["H", 0.6667, 0.6667, 0.2967], ["H", 0.6667, 0.1667, 0.2967], ["H", 0.8333, 0.5, 0.2967], ["H", 0.0, 0.8333, 0.2967], ["H", 1.0, 0.3333, 0.2967], ["Ga", 0.9961, 0.5003, 0.9999], ["Ga", 0.1693, 0.8363, 0.9991], ["Ga", 0.0046, 0.0037, 0.0011], ["Ga", 0.1683, 0.3358, 0.0012], ["Ga", 0.3356, 0.6668, 1.0], ["Ga", 0.3362, 0.1681, 0.0025], ["Ga", 0.4999, 0.501, 0.0004], ["Ga", 0.6689, 0.8347, 0.0015], ["Ga", 0.5043, 0.0001, 0.9989], ["Ga", 0.6643, 0.3404, 0.9985], ["Ga", 0.8392, 0.6747, 0.9997], ["Ga", 0.8391, 0.1687, 0.999], ["N", 0.167, 0.6667, 0.0104], ["N", 0.3381, 0.0, 0.0114], ["N", 0.169, 0.1696, 0.0132], ["N", 0.3347, 0.5015, 0.0124], ["N", 0.501, 0.8341, 0.0123], ["N", 0.5017, 0.3369, 0.0126], ["N", 0.6687, 0.667, 0.0119], ["N", 0.8355, 0.0017, 0.0119], ["N", 0.671, 0.1731, 0.0096], ["N", 0.8314, 0.5037, 0.0116], ["N", 0.0055, 0.8377, 0.0127], ["N", 0.0011, 0.3368, 0.0118], ["Ga", 0.1667, 0.6667, 0.0475], ["Ga", 0.3339, 0.9991, 0.0479], ["Ga", 0.1667, 0.1669, 0.0488], ["Ga", 0.3337, 0.5002, 0.0483], ["Ga", 0.4999, 0.8334, 0.0482], ["Ga", 0.5011, 0.3344, 0.0485], ["Ga", 0.6673, 0.6664, 0.0481], ["Ga", 0.8339, 0.0005, 0.0482], ["Ga", 0.6674, 0.1679, 0.0471], ["Ga", 0.8327, 0.5006, 0.0478], ["Ga", 0.0009, 0.8338, 0.0483], ["Ga", 0.0, 0.3338, 0.048], ["N", 0.0, 0.5, 0.06], ["N", 0.1667, 0.8333, 0.06], ["N", 0.0, 0.0, 0.06], ["N", 0.1667, 0.3333, 0.06], ["N", 0.3333, 0.6667, 0.06], ["N", 0.3333, 0.1667, 0.06], ["N", 0.5, 0.5, 0.06], ["N", 0.6667, 0.8333, 0.06], ["N", 0.5, 0.0, 0.06], ["N", 0.6667, 0.3333, 0.06], ["N", 0.8333, 0.6667, 0.06], ["N", 0.8333, 0.1667, 0.06], ["Ga", 0.0, 0.5, 0.0963], ["Ga", 0.1667, 0.8333, 0.0963], ["Ga", 0.0, 0.0, 0.0963], ["Ga", 0.1667, 0.3333, 0.0963], ["Ga", 0.3333, 0.6667, 0.0963], ["Ga", 0.3333, 0.1667, 0.0963], ["Ga", 0.5, 0.5, 0.0963], ["Ga", 0.6667, 0.8333, 0.0963], ["Ga", 0.5, 0.0, 0.0963], ["Ga", 0.6667, 0.3333, 0.0963], ["Ga", 0.8333, 0.6667, 0.0963], ["Ga", 0.8333, 0.1667, 0.0963], ["N", 0.1667, 0.6667, 0.1081], ["N", 0.3333, 1.0, 0.1081], ["N", 0.1667, 0.1667, 0.1081], ["N", 0.3333, 0.5, 0.1081], ["N", 0.5, 0.8333, 0.1081], ["N", 0.5, 0.3333, 0.1081], ["N", 0.6667, 0.6667, 0.1081], ["N", 0.8333, 1.0, 0.1081], ["N", 0.6667, 0.1667, 0.1081], ["N", 0.8333, 0.5, 0.1081], ["N", 0.0, 0.8333, 0.1081], ["N", 1.0, 0.3333, 0.1081], ["Ga", 0.1667, 0.6667, 0.1444], ["Ga", 0.3333, 1.0, 0.1444], ["Ga", 0.1667, 0.1667, 0.1444], ["Ga", 0.3333, 0.5, 0.1444], ["Ga", 0.5, 0.8333, 0.1444], ["Ga", 0.5, 0.3333, 0.1444], ["Ga", 0.6667, 0.6667, 0.1444], ["Ga", 0.8333, 1.0, 0.1444], ["Ga", 0.6667, 0.1667, 0.1444], ["Ga", 0.8333, 0.5, 0.1444], ["Ga", 0.0, 0.8333, 0.1444], ["Ga", 1.0, 0.3333, 0.1444], ["N", 0.0, 0.5, 0.1563], ["N", 0.1667, 0.8333, 0.1563], ["N", 0.0, 0.0, 0.1563], ["N", 0.1667, 0.3333, 0.1563], ["N", 0.3333, 0.6667, 0.1563], ["N", 0.3333, 0.1667, 0.1563], ["N", 0.5, 0.5, 0.1563], ["N", 0.6667, 0.8333, 0.1563], ["N", 0.5, 0.0, 0.1563], ["N", 0.6667, 0.3333, 0.1563], ["N", 0.8333, 0.6667, 0.1563], ["N", 0.8333, 0.1667, 0.1563], ["Ga", 0.0, 0.5, 0.1926], ["Ga", 0.1667, 0.8333, 0.1926], ["Ga", 0.0, 0.0, 0.1926], ["Ga", 0.1667, 0.3333, 0.1926], ["Ga", 0.3333, 0.6667, 0.1926], ["Ga", 0.3333, 0.1667, 0.1926], ["Ga", 0.5, 0.5, 0.1926], ["Ga", 0.6667, 0.8333, 0.1926], ["Ga", 0.5, 0.0, 0.1926], ["Ga", 0.6667, 0.3333, 0.1926], ["Ga", 0.8333, 0.6667, 0.1926], ["Ga", 0.8333, 0.1667, 0.1926], ["N", 0.1667, 0.6667, 0.2044], ["N", 0.3333, 1.0, 0.2044], ["N", 0.1667, 0.1667, 0.2044], ["N", 0.3333, 0.5, 0.2044], ["N", 0.5, 0.8333, 0.2044], ["N", 0.5, 0.3333, 0.2044], ["N", 0.6667, 0.6667, 0.2044], ["N", 0.8333, 1.0, 0.2044], ["N", 0.6667, 0.1667, 0.2044], ["N", 0.8333, 0.5, 0.2044], ["N", 0.0, 0.8333, 0.2044], ["N", 1.0, 0.3333, 0.2044], ["H", 0.3333, 1.0, 0.2233], ["H", 0.1667, 0.1667, 0.2233], ["H", 0.3333, 0.5, 0.2233], ["H", 0.5, 0.8333, 0.2233], ["H", 0.6667, 0.6667, 0.2233], ["H", 0.6667, 0.1667, 0.2233], ["H", 0.8333, 0.5, 0.2233], ["H", 0.0, 0.8333, 0.2233], ["H", 1.0, 0.3333, 0.2233], ["O", 0.5678, 0.3072, 0.9119], ["O", 0.5025, 0.5124, 0.9654], ["Nb", 0.2257, 0.1236, 0.7355], ["Mg", 0.6817, 0.677, 0.5741], ["O", 0.8006, 0.576, 0.8764], ["O", 0.4891, 0.2384, 0.8611], ["Nb", 0.4355, 0.3598, 0.8482], ["O", 0.843, 0.4733, 0.6182], ["Nb", 0.5596, 0.0077, 0.9319], ["Nb", 0.8468, 0.9953, 0.5733], ["Nb", 0.8789, 0.9389, 0.8475], ["O", 0.8536, 0.134, 0.6921], ["Nb", 0.2761, 0.8747, 0.6399], ["O", 0.3163, 0.9662, 0.6716], ["O", 0.5183, 0.5421, 0.8626], ["O", 0.7104, 0.2091, 0.9409], ["O", 0.6176, 0.4533, 0.8311], ["O", 0.8484, 0.8558, 0.9272], ["O", 0.6606, 0.8163, 0.9671], ["O", 0.7645, 0.9949, 0.8412], ["O", 0.4983, 0.8118, 0.9244], ["Nb", 0.8196, 0.4075, 0.9407], ["O", 0.1077, 0.3951, 0.6822], ["O", 0.1496, 0.6914, 0.6296], ["Nb", 0.476, 0.3564, 0.5758], ["Nb", 0.2849, 0.8621, 0.7026], ["Nb", 0.2092, 0.1957, 0.9503], ["O", 0.0452, 0.0225, 0.9673], ["O", 0.1275, 0.6624, 0.7129], ["O", 0.2706, 0.0166, 0.8104], ["O", 0.1549, 0.4774, 0.5951], ["O", 0.3593, 0.2169, 0.5535], ["O", 0.8851, 0.1644, 0.9661], ["Nb", 0.9515, 0.6429, 0.6346], ["Nb", 0.5172, 0.6966, 0.9479], ["Nb", 0.0243, 0.1923, 0.6855], ["O", 0.4659, 0.8776, 0.637], ["O", 0.3607, 0.7703, 0.5914], ["O", 0.1503, 0.0355, 0.9266], ["Nb", 0.6454, 0.1687, 0.5756], ["O", 0.5284, 0.2105, 0.5923], ["Mg", 0.3259, 0.9178, 0.5781], ["O", 0.2631, 0.7135, 0.6727], ["O", 0.9428, 0.478, 0.9665], ["O", 0.8284, 0.3119, 0.5884], ["O", 0.3204, 0.2997, 0.8196], ["O", 0.6748, 0.3242, 0.5533], ["O", 0.6907, 0.8437, 0.5536], ["O", 0.4155, 0.0406, 0.9258], ["O", 0.1135, 0.1616, 0.7131], ["O", 0.8202, 0.1523, 0.5529], ["O", 0.7757, 0.7907, 0.8768], ["Nb", 0.8998, 0.1874, 0.9322], ["O", 0.1251, 0.3302, 0.5513], ["O", 0.1745, 0.8646, 0.5551], ["O", 0.8175, 0.7624, 0.8303], ["O", 0.5425, 0.6938, 0.6006], ["O", 0.8974, 0.8599, 0.6843], ["O", 0.5884, 0.6027, 0.9221], ["O", 0.1748, 0.1219, 0.7698], ["Nb", 0.5986, 0.8667, 0.6189], ["O", 0.0735, 0.2081, 0.9199], ["O", 0.1614, 0.8433, 0.9649], ["O", 0.8418, 0.6618, 0.5548], ["O", 0.7548, 0.0376, 0.9185], ["O", 0.3071, 0.9744, 0.612], ["Nb", 0.8049, 0.7108, 0.9071], ["O", 0.3606, 0.655, 0.9661], ["O", 0.5352, 0.508, 0.552], ["O", 0.7611, 0.5298, 0.927], ["Nb", 0.0244, 0.8534, 0.9465], ["O", 0.6689, 0.4969, 0.5888], ["O", 0.3483, 0.6192, 0.5522], ["O", 0.9871, 0.9947, 0.5527], ["O", 0.6476, 0.3756, 0.964], ["O", 0.8781, 0.7241, 0.9668], ["Nb", 0.3471, 0.6034, 0.5856], ["O", 0.3539, 0.3192, 0.9264], ["O", 0.969, 0.1646, 0.5917], ["O", 0.2773, 0.2933, 0.873], ["O", 0.3714, 0.416, 0.5917], ["O", 0.9753, 0.6868, 0.595], ["O", 0.819, 0.6967, 0.6394], ["O", 0.9349, 0.3692, 0.9199], ["O", 0.0276, 0.0413, 0.823], ["Nb", 0.5484, 0.4234, 0.9375], ["O", 0.3925, 0.2557, 0.7314], ["O", 0.5037, 0.0214, 0.5548], ["O", 0.9742, 0.4809, 0.5563], ["O", 0.2197, 0.9592, 0.7235], ["O", 0.5733, 0.0608, 0.8911], ["Nb", 0.0131, 0.3343, 0.5759], ["O", 0.3477, 0.19, 0.9685], ["Nb", 0.7107, 0.6115, 0.8521], ["Nb", 0.1039, 0.5651, 0.6842], ["Nb", 0.1657, 0.1406, 0.8935], ["O", 0.0249, 0.1002, 0.6555], ["O", 0.8417, 0.8555, 0.5921], ["Nb", 0.9187, 0.8938, 0.6534], ["O", 0.5255, 0.9803, 0.9657], ["O", 0.9902, 0.7488, 0.9157], ["O", 0.1752, 0.3221, 0.9672], ["O", 0.0752, 0.8624, 0.6435], ["O", 0.9561, 0.5597, 0.6666], ["O", 0.7422, 0.898, 0.6391], ["O", 0.4408, 0.8947, 0.7141], ["Mg", 0.0018, 0.8331, 0.5708], ["Nb", 0.8444, 0.5095, 0.5826], ["O", 0.2696, 0.053, 0.8856], ["Nb", 0.4694, 0.1421, 0.8927], ["Nb", 0.197, 0.1177, 0.8053], ["O", 0.0086, 0.0471, 0.8751], ["O", 0.6737, 0.0128, 0.5942]]}, "structure_after_r2scan": {"lattice_angstrom": [[9.567, 5.524, 0.0], [-9.567, 5.524, 0.0], [0.0, 0.0, 53.95]], "sites_fractional": [["Ga", 0.9969, 0.4993, 0.5216], ["Ga", 0.1681, 0.8368, 0.5219], ["Ga", 0.0001, 0.0004, 0.5186], ["Ga", 0.1633, 0.3324, 0.5185], ["Ga", 0.3333, 0.6622, 0.5193], ["Ga", 0.336, 0.1705, 0.5204], ["Ga", 0.5022, 0.5004, 0.5188], ["Ga", 0.668, 0.835, 0.5199], ["Ga", 0.4988, 0.0011, 0.5204], ["Ga", 0.6678, 0.3335, 0.5193], ["Ga", 0.8323, 0.665, 0.5207], ["Ga", 0.832, 0.1662, 0.5188], ["N", 0.1663, 0.6665, 0.5098], ["N", 0.3337, 0.0024, 0.5087], ["N", 0.1678, 0.1671, 0.5082], ["N", 0.3331, 0.4965, 0.5075], ["N", 0.4989, 0.8334, 0.509], ["N", 0.5024, 0.3341, 0.5075], ["N", 0.6683, 0.669, 0.508], ["N", 0.8337, 0.0009, 0.5073], ["N", 0.6647, 0.1652, 0.5078], ["N", 0.8339, 0.5006, 0.5083], ["N", 0.0001, 0.8324, 0.5085], ["N", 0.9969, 0.3353, 0.5076], ["Ga", 0.1659, 0.6666, 0.4728], ["Ga", 0.3332, 0.0003, 0.4724], ["Ga", 0.1672, 0.1667, 0.4719], ["Ga", 0.3335, 0.4994, 0.4715], ["Ga", 0.5002, 0.8338, 0.4722], ["Ga", 0.5003, 0.3332, 0.4717], ["Ga", 0.6676, 0.6673, 0.472], ["Ga", 0.8333, 0.0001, 0.4716], ["Ga", 0.6661, 0.1664, 0.4718], ["Ga", 0.8338, 0.5003, 0.4722], ["Ga", 0.0001, 0.8327, 0.4723], ["Ga", 0.9992, 0.3341, 0.4718], ["N", 0.0, 0.5, 0.4601], ["N", 0.1667, 0.8333, 0.4601], ["N", 0.0, 0.0, 0.4601], ["N", 0.1667, 0.3333, 0.4601], ["N", 0.3333, 0.6667, 0.4601], ["N", 0.3333, 0.1667, 0.4601], ["N", 0.5, 0.5, 0.4601], ["N", 0.6667, 0.8333, 0.4601], ["N", 0.5, 0.0, 0.4601], ["N", 0.6667, 0.3333, 0.4601], ["N", 0.8333, 0.6667, 0.4601], ["N", 0.8333, 0.1667, 0.4601], ["Ga", 0.0, 0.5, 0.4238], ["Ga", 0.1667, 0.8333, 0.4238], ["Ga", 0.0, 0.0, 0.4238], ["Ga", 0.1667, 0.3333, 0.4238], ["Ga", 0.3333, 0.6667, 0.4238], ["Ga", 0.3333, 0.1667, 0.4238], ["Ga", 0.5, 0.5, 0.4238], ["Ga", 0.6667, 0.8333, 0.4238], ["Ga", 0.5, 0.0, 0.4238], ["Ga", 0.6667, 0.3333, 0.4238], ["Ga", 0.8333, 0.6667, 0.4238], ["Ga", 0.8333, 0.1667, 0.4238], ["N", 0.1667, 0.6667, 0.4119], ["N", 0.3333, 1.0, 0.4119], ["N", 0.1667, 0.1667, 0.4119], ["N", 0.3333, 0.5, 0.4119], ["N", 0.5, 0.8333, 0.4119], ["N", 0.5, 0.3333, 0.4119], ["N", 0.6667, 0.6667, 0.4119], ["N", 0.8333, 1.0, 0.4119], ["N", 0.6667, 0.1667, 0.4119], ["N", 0.8333, 0.5, 0.4119], ["N", 0.0, 0.8333, 0.4119], ["N", 1.0, 0.3333, 0.4119], ["Ga", 0.1667, 0.6667, 0.3756], ["Ga", 0.3333, 1.0, 0.3756], ["Ga", 0.1667, 0.1667, 0.3756], ["Ga", 0.3333, 0.5, 0.3756], ["Ga", 0.5, 0.8333, 0.3756], ["Ga", 0.5, 0.3333, 0.3756], ["Ga", 0.6667, 0.6667, 0.3756], ["Ga", 0.8333, 1.0, 0.3756], ["Ga", 0.6667, 0.1667, 0.3756], ["Ga", 0.8333, 0.5, 0.3756], ["Ga", 0.0, 0.8333, 0.3756], ["Ga", 1.0, 0.3333, 0.3756], ["N", 0.0, 0.5, 0.3638], ["N", 0.1667, 0.8333, 0.3638], ["N", 0.0, 0.0, 0.3638], ["N", 0.1667, 0.3333, 0.3638], ["N", 0.3333, 0.6667, 0.3638], ["N", 0.3333, 0.1667, 0.3638], ["N", 0.5, 0.5, 0.3638], ["N", 0.6667, 0.8333, 0.3638], ["N", 0.5, 0.0, 0.3638], ["N", 0.6667, 0.3333, 0.3638], ["N", 0.8333, 0.6667, 0.3638], ["N", 0.8333, 0.1667, 0.3638], ["Ga", 0.0, 0.5, 0.3275], ["Ga", 0.1667, 0.8333, 0.3275], ["Ga", 0.0, 0.0, 0.3275], ["Ga", 0.1667, 0.3333, 0.3275], ["Ga", 0.3333, 0.6667, 0.3275], ["Ga", 0.3333, 0.1667, 0.3275], ["Ga", 0.5, 0.5, 0.3275], ["Ga", 0.6667, 0.8333, 0.3275], ["Ga", 0.5, 0.0, 0.3275], ["Ga", 0.6667, 0.3333, 0.3275], ["Ga", 0.8333, 0.6667, 0.3275], ["Ga", 0.8333, 0.1667, 0.3275], ["N", 0.1667, 0.6667, 0.3156], ["N", 0.3333, 1.0, 0.3156], ["N", 0.1667, 0.1667, 0.3156], ["N", 0.3333, 0.5, 0.3156], ["N", 0.5, 0.8333, 0.3156], ["N", 0.5, 0.3333, 0.3156], ["N", 0.6667, 0.6667, 0.3156], ["N", 0.8333, 1.0, 0.3156], ["N", 0.6667, 0.1667, 0.3156], ["N", 0.8333, 0.5, 0.3156], ["N", 0.0, 0.8333, 0.3156], ["N", 1.0, 0.3333, 0.3156], ["H", 0.3333, 1.0, 0.2967], ["H", 0.1667, 0.1667, 0.2967], ["H", 0.3333, 0.5, 0.2967], ["H", 0.5, 0.8333, 0.2967], ["H", 0.6667, 0.6667, 0.2967], ["H", 0.6667, 0.1667, 0.2967], ["H", 0.8333, 0.5, 0.2967], ["H", 0.0, 0.8333, 0.2967], ["H", 1.0, 0.3333, 0.2967], ["Ga", 0.993, 0.4973, 1.0], ["Ga", 0.1659, 0.8329, 0.999], ["Ga", 0.0027, 0.0003, 0.0007], ["Ga", 0.1649, 0.3326, 0.0017], ["Ga", 0.3329, 0.6635, 0.0003], ["Ga", 0.3357, 0.1691, 0.0002], ["Ga", 0.4988, 0.4989, 0.0016], ["Ga", 0.6659, 0.8318, 0.0013], ["Ga", 0.5024, 0.9978, 0.9984], ["Ga", 0.6635, 0.3365, 0.9993], ["Ga", 0.8358, 0.6712, 0.0001], ["Ga", 0.8363, 0.1655, 0.9991], ["N", 0.1645, 0.6641, 0.0106], ["N", 0.3359, 0.0002, 0.0104], ["N", 0.1688, 0.1669, 0.0128], ["N", 0.332, 0.4981, 0.0128], ["N", 0.4986, 0.832, 0.0122], ["N", 0.4995, 0.3332, 0.0127], ["N", 0.667, 0.6658, 0.0124], ["N", 0.8337, 0.9987, 0.0118], ["N", 0.6687, 0.169, 0.01], ["N", 0.8294, 0.5014, 0.0121], ["N", 0.0031, 0.8349, 0.0127], ["N", 0.9979, 0.3338, 0.012], ["Ga", 0.1662, 0.6664, 0.0475], ["Ga", 0.3337, 0.9999, 0.0473], ["Ga", 0.1672, 0.1665, 0.0484], ["Ga", 0.3332, 0.4998, 0.0485], ["Ga", 0.4997, 0.8334, 0.0481], ["Ga", 0.5001, 0.3332, 0.0484], ["Ga", 0.6673, 0.6666, 0.0483], ["Ga", 0.8337, 0.0, 0.048], ["Ga", 0.667, 0.1671, 0.0471], ["Ga", 0.8324, 0.5003, 0.048], ["Ga", 0.0006, 0.8335, 0.0482], ["Ga", 0.9994, 0.3334, 0.0481], ["N", 0.0, 0.5, 0.06], ["N", 0.1667, 0.8333, 0.06], ["N", 0.0, 0.0, 0.06], ["N", 0.1667, 0.3333, 0.06], ["N", 0.3333, 0.6667, 0.06], ["N", 0.3333, 0.1667, 0.06], ["N", 0.5, 0.5, 0.06], ["N", 0.6667, 0.8333, 0.06], ["N", 0.5, 0.0, 0.06], ["N", 0.6667, 0.3333, 0.06], ["N", 0.8333, 0.6667, 0.06], ["N", 0.8333, 0.1667, 0.06], ["Ga", 0.0, 0.5, 0.0963], ["Ga", 0.1667, 0.8333, 0.0963], ["Ga", 0.0, 0.0, 0.0963], ["Ga", 0.1667, 0.3333, 0.0963], ["Ga", 0.3333, 0.6667, 0.0963], ["Ga", 0.3333, 0.1667, 0.0963], ["Ga", 0.5, 0.5, 0.0963], ["Ga", 0.6667, 0.8333, 0.0963], ["Ga", 0.5, 0.0, 0.0963], ["Ga", 0.6667, 0.3333, 0.0963], ["Ga", 0.8333, 0.6667, 0.0963], ["Ga", 0.8333, 0.1667, 0.0963], ["N", 0.1667, 0.6667, 0.1081], ["N", 0.3333, 1.0, 0.1081], ["N", 0.1667, 0.1667, 0.1081], ["N", 0.3333, 0.5, 0.1081], ["N", 0.5, 0.8333, 0.1081], ["N", 0.5, 0.3333, 0.1081], ["N", 0.6667, 0.6667, 0.1081], ["N", 0.8333, 1.0, 0.1081], ["N", 0.6667, 0.1667, 0.1081], ["N", 0.8333, 0.5, 0.1081], ["N", 0.0, 0.8333, 0.1081], ["N", 1.0, 0.3333, 0.1081], ["Ga", 0.1667, 0.6667, 0.1444], ["Ga", 0.3333, 1.0, 0.1444], ["Ga", 0.1667, 0.1667, 0.1444], ["Ga", 0.3333, 0.5, 0.1444], ["Ga", 0.5, 0.8333, 0.1444], ["Ga", 0.5, 0.3333, 0.1444], ["Ga", 0.6667, 0.6667, 0.1444], ["Ga", 0.8333, 1.0, 0.1444], ["Ga", 0.6667, 0.1667, 0.1444], ["Ga", 0.8333, 0.5, 0.1444], ["Ga", 0.0, 0.8333, 0.1444], ["Ga", 1.0, 0.3333, 0.1444], ["N", 0.0, 0.5, 0.1563], ["N", 0.1667, 0.8333, 0.1563], ["N", 0.0, 0.0, 0.1563], ["N", 0.1667, 0.3333, 0.1563], ["N", 0.3333, 0.6667, 0.1563], ["N", 0.3333, 0.1667, 0.1563], ["N", 0.5, 0.5, 0.1563], ["N", 0.6667, 0.8333, 0.1563], ["N", 0.5, 0.0, 0.1563], ["N", 0.6667, 0.3333, 0.1563], ["N", 0.8333, 0.6667, 0.1563], ["N", 0.8333, 0.1667, 0.1563], ["Ga", 0.0, 0.5, 0.1926], ["Ga", 0.1667, 0.8333, 0.1926], ["Ga", 0.0, 0.0, 0.1926], ["Ga", 0.1667, 0.3333, 0.1926], ["Ga", 0.3333, 0.6667, 0.1926], ["Ga", 0.3333, 0.1667, 0.1926], ["Ga", 0.5, 0.5, 0.1926], ["Ga", 0.6667, 0.8333, 0.1926], ["Ga", 0.5, 0.0, 0.1926], ["Ga", 0.6667, 0.3333, 0.1926], ["Ga", 0.8333, 0.6667, 0.1926], ["Ga", 0.8333, 0.1667, 0.1926], ["N", 0.1667, 0.6667, 0.2044], ["N", 0.3333, 1.0, 0.2044], ["N", 0.1667, 0.1667, 0.2044], ["N", 0.3333, 0.5, 0.2044], ["N", 0.5, 0.8333, 0.2044], ["N", 0.5, 0.3333, 0.2044], ["N", 0.6667, 0.6667, 0.2044], ["N", 0.8333, 1.0, 0.2044], ["N", 0.6667, 0.1667, 0.2044], ["N", 0.8333, 0.5, 0.2044], ["N", 0.0, 0.8333, 0.2044], ["N", 1.0, 0.3333, 0.2044], ["H", 0.3333, 1.0, 0.2233], ["H", 0.1667, 0.1667, 0.2233], ["H", 0.3333, 0.5, 0.2233], ["H", 0.5, 0.8333, 0.2233], ["H", 0.6667, 0.6667, 0.2233], ["H", 0.6667, 0.1667, 0.2233], ["H", 0.8333, 0.5, 0.2233], ["H", 0.0, 0.8333, 0.2233], ["H", 1.0, 0.3333, 0.2233], ["O", 0.4968, 0.2558, 0.9148], ["O", 0.5002, 0.5042, 0.9672], ["Nb", 0.1747, 0.1074, 0.7369], ["Mg", 0.6791, 0.6759, 0.5742], ["O", 0.7721, 0.5518, 0.8769], ["O", 0.4492, 0.1962, 0.8621], ["Nb", 0.395, 0.3171, 0.8493], ["O", 0.8371, 0.4723, 0.6176], ["Nb", 0.5438, 0.985, 0.9308], ["Nb", 0.8447, 0.9945, 0.5736], ["Nb", 0.82, 0.9057, 0.8487], ["O", 0.8119, 0.1257, 0.6914], ["Nb", 0.2686, 0.8724, 0.64], ["O", 0.2983, 0.9611, 0.6717], ["O", 0.4767, 0.4969, 0.8652], ["O", 0.6978, 0.1974, 0.9388], ["O", 0.5771, 0.4148, 0.8326], ["O", 0.8374, 0.8357, 0.926], ["O", 0.6497, 0.804, 0.9672], ["O", 0.7015, 0.9599, 0.847], ["O", 0.488, 0.793, 0.9247], ["Nb", 0.8108, 0.3943, 0.941], ["O", 0.0731, 0.3851, 0.6855], ["O", 0.1411, 0.6892, 0.6306], ["Nb", 0.4742, 0.3546, 0.5762], ["Nb", 0.2614, 0.8598, 0.7033], ["Nb", 0.1888, 0.1906, 0.9488], ["O", 0.0403, 0.012, 0.9672], ["O", 0.1027, 0.6628, 0.7142], ["O", 0.1831, 0.9618, 0.8131], ["O", 0.1529, 0.4755, 0.5955], ["O", 0.3593, 0.2153, 0.5538], ["O", 0.8676, 0.1516, 0.9659], ["Nb", 0.9429, 0.6452, 0.6342], ["Nb", 0.5067, 0.6787, 0.9484], ["Nb", 0.9836, 0.181, 0.6863], ["O", 0.4556, 0.8754, 0.6383], ["O", 0.3673, 0.7683, 0.5938], ["O", 0.1425, 0.0192, 0.9267], ["Nb", 0.644, 0.1663, 0.5759], ["O", 0.5289, 0.2095, 0.5928], ["Mg", 0.3227, 0.9086, 0.5786], ["O", 0.2438, 0.7061, 0.6744], ["O", 0.9327, 0.4669, 0.9673], ["O", 0.8266, 0.3103, 0.5886], ["O", 0.2712, 0.254, 0.8219], ["O", 0.6731, 0.3262, 0.5538], ["O", 0.6896, 0.844, 0.5538], ["O", 0.3777, 0.9826, 0.9243], ["O", 0.0571, 0.1395, 0.715], ["O", 0.8202, 0.153, 0.5532], ["O", 0.7266, 0.7504, 0.8787], ["Nb", 0.8807, 0.1697, 0.932], ["O", 0.125, 0.329, 0.5517], ["O", 0.1722, 0.8582, 0.5553], ["O", 0.7521, 0.7278, 0.8315], ["O", 0.5392, 0.6868, 0.6003], ["O", 0.8787, 0.8539, 0.6835], ["O", 0.5739, 0.5819, 0.9237], ["O", 0.118, 0.0849, 0.7712], ["Nb", 0.5797, 0.8594, 0.6181], ["O", 0.0509, 0.178, 0.9201], ["O", 0.148, 0.827, 0.965], ["O", 0.8389, 0.6617, 0.555], ["O", 0.7383, 0.0151, 0.9187], ["O", 0.2976, 0.9693, 0.6116], ["Nb", 0.7716, 0.6788, 0.9077], ["O", 0.3514, 0.6412, 0.9669], ["O", 0.53, 0.5079, 0.5525], ["O", 0.7233, 0.4855, 0.9254], ["Nb", 0.0107, 0.8314, 0.9457], ["O", 0.6646, 0.4962, 0.589], ["O", 0.3436, 0.6246, 0.5526], ["O", 0.986, 0.9947, 0.5531], ["O", 0.6403, 0.3567, 0.9652], ["O", 0.8646, 0.7095, 0.9669], ["Nb", 0.3455, 0.5974, 0.5855], ["O", 0.3327, 0.3372, 0.9292], ["O", 0.9664, 0.164, 0.5921], ["O", 0.241, 0.2457, 0.8752], ["O", 0.3672, 0.4126, 0.5919], ["O", 0.9724, 0.6866, 0.5949], ["O", 0.8048, 0.6915, 0.6388], ["O", 0.9305, 0.3576, 0.921], ["O", 0.9602, 0.0169, 0.8238], ["Nb", 0.5198, 0.3899, 0.9403], ["O", 0.3345, 0.2546, 0.7356], ["O", 0.5013, 0.0193, 0.5551], ["O", 0.9729, 0.4796, 0.5564], ["O", 0.1956, 0.9609, 0.723], ["O", 0.5636, 0.0546, 0.8927], ["Nb", 0.0111, 0.333, 0.576], ["O", 0.3506, 0.2045, 0.9659], ["Nb", 0.6671, 0.5744, 0.8534], ["Nb", 0.0821, 0.5615, 0.686], ["Nb", 0.1232, 0.0851, 0.8926], ["O", 0.9928, 0.0942, 0.6561], ["O", 0.8411, 0.8566, 0.5925], ["Nb", 0.9026, 0.8897, 0.6526], ["O", 0.5198, 0.9758, 0.9652], ["O", 0.9621, 0.709, 0.918], ["O", 0.1521, 0.3056, 0.9681], ["O", 0.061, 0.8611, 0.6427], ["O", 0.9438, 0.5639, 0.6664], ["O", 0.7218, 0.8878, 0.6381], ["O", 0.4132, 0.8911, 0.7166], ["Mg", 0.001, 0.8329, 0.5708], ["Nb", 0.8407, 0.5083, 0.5826], ["O", 0.2263, 0.999, 0.884], ["Nb", 0.4283, 0.0992, 0.8936], ["Nb", 0.1308, 0.0794, 0.8066], ["O", 0.9594, 0.9967, 0.8759], ["O", 0.6677, 0.0114, 0.5942]]}, "definitions": "The barrier for holes is the channel's valence edge less the insulator's, and that for electrons is the insulator's conduction edge less the channel's. By our own rule, the glass's valence edge passes over one filled level for every 20 anions, which in oxides usually puts it 0.2 to 0.7 eV under the highest, and with nitrogen can put it further. Its conduction edge passes over up to as many empty levels that are spread over fewer than ten atoms.", "run_times": ["r²SCAN and HSE06 on the channel's crystal (4 atoms): 11 s on 16 vCPUs (Intel Xeon).", "melt, quench and vibrations of the glass with PET-MAD, 6 runs (104 atoms): 1,626 to 1,750 s each on 4 vCPUs (AMD EPYC).", "r²SCAN relaxation of the glass in the DFT code, 6 runs (104 atoms): 154 to 998 s each on 16 vCPUs (AMD EPYC, Intel Xeon).", "levels of the glass in the DFT code, once with HSE06 and twice with dielectric-dependent PBE0, 6 runs (104 atoms): 451 to 1,021 s each on 16 vCPUs (AMD EPYC, Intel Xeon).", "melt and quench of the insulator on the channel with PET-MAD, 10 runs (281 atoms): 823 to 2,126 s each on 16 vCPUs (AMD EPYC, Intel Xeon).", "r²SCAN relaxation of the stack in the DFT code, 10 runs (371 atoms): 437 to 1,902 s each on 16 vCPUs (AMD EPYC, Intel Xeon)."]}